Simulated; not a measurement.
{"formula": "EuIr4In2Ge4", "space_group": "I-42m", "property": "effective masses", "method": {"name": "r²SCAN without spin–orbit coupling or phonons, as the bare bands' conductivity masses, averaged over each edge's carriers at 300 K", "program": "The DFT code and BoltzTraP2 26.3.1", "known_error": "Our tests don't cover masses that fail their checks, or that are from a gap under 0.1 eV."}, "notes": ["Carrier masses, by BoltzTraP2 on the DFT code's bands in r²SCAN without spin–orbit coupling, whose gap is 0.09 eV. They are averaged over the carriers in all of a band edge's valleys at 300 K, with one relaxation time. The figures in these notes are only a guide, and aren't given as values.", "The remaining notes are on the crystal's structure and ground state.", "r²SCAN puts Eu's filled 4f levels too high, which narrows the gap of a compound of divalent Eu or closes it, and its volume can be 5% too small.", "In an intermetallic compound, boride, carbide or silicide of a transition metal, the gap in r²SCAN can be too wide as well as too narrow.", "r²SCAN can choose the wrong magnetic order, or give one to a crystal that really has none."], "caution": "Some of these results are doubtful; see the notes after them.", "structure": {"cell": {"a": 6.941, "c": 8.714}, "sites": [["Eu", "2a", 0, 0, 0], ["Ir", "8i", 0.1592, 0.1592, 0.3978], ["In", "4c", 0, 0.5, 0], ["Ge", "8i", 0.1817, 0.1817, 0.694]], "relaxed_in": "r²SCAN", "starting_structure": "a calculated one from the Materials Project"}, "values": {"electron_mass_mₑ": null, "hole_mass_mₑ": null}, "ground_state": {"method": "r²SCAN", "program": "dft", "energy_above_hull_meV_per_atom": 0, "magnetic_order": "antiferromagnetic"}, "notes_on_the_results": {"notes": ["Electrons: 0.97 mₑ in the ab plane and 2.27 along c, with a harmonic mean of 1.20. Their density-of-states mass, with all bands and valleys, is 3.97 mₑ. At the edge's own wavevector, the next band of its spin lies 0.57 eV higher. Among the states within 0.1 eV of the edge, that vertical distance falls to zero.", "Holes: 4.38 mₑ in the ab plane and 1.95 along c, with a harmonic mean of 3.10. Their density-of-states mass, with all bands and valleys, is 1.56 mₑ. At the edge's own wavevector, the next band of its spin lies 0.14 eV lower. Among the states within 0.1 eV of the edge, that vertical distance falls to about 0.03 eV.", "The magnetic cell is twice as large as the crystal's primitive cell. That folds the bands, so the next band can be the same one, brought from another wavevector.", "With a gap under 0.1 eV the masses are unsure, since a slight error in the levels could close it, or change a light mass greatly."]}, "run_times": {"this_property": ["r²SCAN single point with band energies, 7 runs (22 atoms, 216 k-points, spin-polarised): from 51 s (bands at 1 k-point) to 4.5 min (bands at 320 k-points) on 16 vCPUs (AMD EPYC), summing to 18 min.", "BoltzTraP2, band interpolation and Boltzmann transport (22 atoms, 26 bands, 392 irreducible k-points): 13 s on 4 vCPUs (AMD EPYC).", "Together these used 4.8 vCPU-hours."]}}